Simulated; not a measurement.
{"formula": "Sc3Mg", "space_group": "P6_3/mmc", "property": "optical response and colour of a metal", "method": {"name": "r²SCAN", "program": "dft", "known_error": "In our tests on 21 metals, its reflectance near 633 nm missed the measured one by 4 percentage points in the median, but by 19 to 28 in copper, TiN and AuAl₂, and in an earlier test by 38 in VN."}, "notes": ["The spectrum is that of independent particles, without local fields or spin–orbit coupling. The free electrons' damping isn't calculated, but taken as 0.1 eV. The transitions between bands are smeared by 0.1 eV, and their lifetimes, which would smooth peaks and dips, are left out.", "A reflectance is a flat surface's at normal incidence, and the colour is that of its mirror reflection in daylight. They and ε are means over polarisations. The film is free-standing and has that mean ε, and the sunlight is AM1.5G. The sphere is far smaller than the wavelength, and a value for a range is a mean over photon energy. The dip is the lowest clear local minimum from 390 to 750 nm, and its place is only rough.", "These are the figures of the magnetic order that is given, and can change much with that order. The plasma energy and colour can be far off if the moments are false.", "The lowest plasmon is taken as the first energy at which ε₁ rises through zero with an ε₂ under 2, or under 5 if that zero is sharp. The strongest peak of energy loss can lie far higher. Over 8 eV ε₁ often grazes zero, so the plasmon can be many eV wide, and another zero could have counted. Its energy hasn't been tested against measurement.", "The remaining notes are on the crystal's structure and ground state.", "r²SCAN can give a metal moments that are too large, or that the real one lacks, and can choose the wrong order."], "caution": "The crystal's structure or ground state is in some doubt; see the notes after the results.", "structure": {"cell": {"a": 6.49, "c": 5.324}, "sites": [["Sc", "6h", 0.8325, 0.665, 0.25], ["Mg", "2c", "1/3", "2/3", 0.25]], "relaxed_in": "r²SCAN", "starting_structure": "a calculated one from the Alexandria database"}, "values": {"unscreened_plasma_energy_of_free_electrons_eV": 2.66, "least_unscreened_plasma_energy_over_polarisations_eV": 2.3, "polarisation_of_plasmon_and_onset": "along c", "lowest_plasmon_eV": 12.27, "interband_onset_eV": null, "reflectance_percent": {"450 nm": 52, "550 nm": 52, "633 nm": 48, "650 nm": 49}, "permittivity_at_633_nm": {"ε1": 0.13, "ε2": 14}, "dip_in_reflectance": {"wavelength_nm": 630, "reflectance_percent": 48}, "interband_ε2": {"0.5 eV": 46, "0.75 eV": 42, "1 eV": 34, "1.25 eV": 22, "1.5 eV": 17, "2 eV": 14, "3 eV": 8.3, "5 eV": 3.6}, "colour_CIELAB": {"L*": 77, "a*": -4, "b*": 0, "C*": 4}, "sunlight_absorbed_by_an_opaque_piece_percent": 44, "daylight_through_a_10_nm_film_percent": 29, "width_of_hyperbolic_range_eV": 0.0, "absorption_of_a_small_sphere_in_water_um2_per_um3": {"400 to 700 nm": 23, "700 to 1350 nm": 7.3}, "mean_interband_ε2_from_800_to_2500_nm": 31}, "ground_state": {"method": "r²SCAN", "program": "dft", "energy_above_hull_meV_per_atom": 34, "magnetic_order": "ferromagnetic", "kind_of_order_is_decided_in_this_method": false}, "notes_on_the_results": {"notes": ["The free electrons' plasma energy is 2.66 eV (2.3 across c and 3.3 along c). The plasmon is given for light polarised along c, where the crystal conducts best. That polarisation's ε₁ first rises through zero at 1.46 eV, but with an ε₂ of 15 that is too damped to count as a plasmon. The lowest zero that is sharp, or has little loss, is the plasmon at 12.27 eV.", "Up to 8 eV, the mean ε₂ of the transitions between bands has a local peak of 6.2 at 6.5 eV. For light polarised along c, the ε₂ of the transitions between bands is already over 1 at 0.3 eV, the lowest energy that is looked at, so no onset is given. A clear window, in which it stays under 1 just above the plasmon, is looked for only where the plasmon lies under 5 eV.", "At 633 nm, by axis, ε is −0.37 + 13i across c and 1.1 + 15i along c.", "Between 0.5 and 5 eV, a small sphere of it in water absorbs with its most prominent peak at 4.92 eV, where its cross-section for each volume is 95 μm² per μm³ and ε is −0.95 + 3.6i for the polarisation that absorbs most. The sphere's plasmon needs ε₁ near −3.5 and a small ε₂.", "From 0.56 eV to 0.88 eV, ε₁ is negative for one polarisation and positive for another, and that is the widest of several such stretches. But to count as hyperbolic it has to be larger in size than ε₂ in both, and no such range is 0.05 eV wide. Within that stretch it comes nearest at 0.69 eV, where ε is 5.5 + 45i across c and −10 + 40i along c.", "The remaining notes are on the crystal's structure and ground state.", "Another structure of this formula, one from Alexandria in space group P4/mmm, lies 11 meV per atom below the crystal.", "The magnetic order is undecided, since the lowest states are too close to rank with confidence."]}, "run_times": {"this_property": ["r²SCAN single point with independent-particle optics (8 atoms, 640 k-points, 132 bands, k·p interpolation between the k-points, spin-polarised): 90 s on 4 vCPUs (AMD EPYC)."]}}